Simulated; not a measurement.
{"film": "porous organosilicate glass (SiCOH) with two methyl groups to three Si", "guest": "K", "charge": "0", "method": "Plane-wave PAW DFT in our DFT code, at Γ, in fixed periodic cells with one added atom of the guest. Many starts were proposed by a learned potential, and r²SCAN found every structure here, with a cutoff of 330 eV, coarse grids and a held total spin. Energies are single points at those structures, with a free spin and the program's search for lower electronic states, in r²SCAN, r²SCAN+rVV10 and PBEsol at 570 eV, and in HSE06 and DD-PBE0 at 510 eV. (The cutoffs are smooth, and the program's warnings quote their upper ends, 10% higher.) Another method may prefer another site, spin or path than r²SCAN's. DD-PBE0 is PBE0 with 1/ε∞ of exact exchange, here 0.54. A full shell with a wide gap was tested for a magnetic state only in r²SCAN. There is no spin–orbit coupling, and no thermal or zero-point term. A cell's highest filled and lowest empty Kohn–Sham levels are given where they lie at the guest, shifted for its images, which can put them outside the gap.", "cells": "The film is modelled by 5 periodic cells, with no surface, which were chosen from 12 for a low energy and a wide gap. Each was built from chosen groups, with no dangling bond, by Wooten, Winer and Weaire's bond switching on our own rough springs, at a chosen 1.12 g/cm³ and around a pore about 1 nm wide, so its chemistry is assumed, and a deposited film has more defects. The learned potential PET-MAD-S 1.6 then relaxed each, with or without a brief anneal, and kept whichever of 50 or more local disturbances lowered it, and r²SCAN+rVV10 relaxed it to zero stress. This record uses 3 of them.", "check_against_measurements": "This film and charge haven't been checked. In the method's main check, which it missed, singly charged ions' barriers in SiO₂ and As₂Se₃ were about a quarter too low. Six looser comparisons were from 56% too low to 31% too high, and four disputed or doubtful measurements were missed by factors of 2 to 9.", "known_errors": "Cells' barriers scatter by a median 21% of their mean. A missed chain leaves a barrier too high, and a missed site too low. Searched twice as hard from another seed, 11 barriers under 2.8 eV moved by a mean of 7% (37% at worst). Higher ones are usually too high: 11 moved by a mean of 12% (39% at worst), mostly downwards. The RPA, at r²SCAN's structures, differed from 113 full shells' barriers by a mean of 4%, and VASP's r²SCAN from 14 barriers by 1%. In cells four times as large, 9 barriers at charge +1 moved by a mean of 1.4%, and 3 other saddles weren't found again. Real films have rarer and deeper traps, and other defects, than a few small cells do.", "film_alone": {"atoms_in_a_cell": {"Si": 27, "C": 18, "O": 45, "H": 54}, "density_g_per_cm3": 1.29, "r²SCAN_permittivity_at_Γ_as_a_median_of_three_cells": {"static": 2.59, "optical": 1.85}, "gap_at_Γ_eV": {"r²SCAN": 6.39, "r²SCAN+rVV10": 6.26, "PBEsol": 5.65, "HSE06": 7.02, "DD-PBE0": 10.24}}, "definitions": "A cell's barrier is the highest top on the lowest chain of hops found that takes the guest from its lowest site to a site at least 10 Å away, and counts from the lowest site. The search, in r²SCAN, pulled the guest from the low sites in many directions, ran elastic bands between some of them, converged the saddles that mattered, and relaxed to both sides of each. The other methods were run only at the first site and r²SCAN's one or two highest tops, so they can miss their own highest. It's that atom's own barrier, with no field and no other defect. The charge is the whole cell's, and the barrier has no correction for its images. The film's strain energy is that of its atoms as they stand, with the guest taken away, over the untouched film. Its lasting change compares the last site with the first, each emptied and relaxed. Two of the film's atoms count as bonded up to 0.33 Å over their covalent radii's sum, unless both are Si, Ge, B or P and they share two or more N, O or C neighbours. A bond is listed as broken or made only if their distance also changes by over 0.5 Å, and a metal's contacts with metals, Si or Ge aren't listed.", "this_charge's_mean_energy_over_the_stablest_at_mid-gap_eV": {"r²SCAN": 2.18, "HSE06": 2.52}, "mean_barrier_eV": {"r²SCAN": 0.33, "r²SCAN+rVV10": 0.33, "PBEsol": 0.29, "HSE06": 0.32, "DD-PBE0": 0.33}, "methods_spread_percent_of_r²SCAN's": 12, "methods_agree_on_the_cells'_order": false, "rates": {"about": "log₁₀ of the rate a second of such a move, from each method's mean barrier, with an assumed prefactor of 10¹³ a second, no field, and the film and the charge unchanged. An error of 0.2 eV is 1.5 powers of ten at 400 °C.", "100 °C": {"r²SCAN": 8.5, "r²SCAN+rVV10": 8.5, "PBEsol": 9.1, "HSE06": 8.7, "DD-PBE0": 8.5, "r²SCAN's_slowest_and_fastest_cells": [8.3, 9.0]}, "400 °C": {"r²SCAN": 10.5, "r²SCAN+rVV10": 10.5, "PBEsol": 10.8, "HSE06": 10.6, "DD-PBE0": 10.5, "r²SCAN's_slowest_and_fastest_cells": [10.4, 10.8]}}, "by_cell": {"cell 1": {"search": "119 pulls and 5 bands met 66 sites and 11 converged saddles, in 5,567 force calls, of which the last 3,689 gained little or nothing.", "barrier_eV": {"r²SCAN": 0.3, "r²SCAN+rVV10": 0.34, "PBEsol": 0.29, "HSE06": 0.23, "DD-PBE0": 0.17}, "r²SCAN": {"lowest_site": {"film's_bonds_changed": "none", "neighbours_Å": "O 2.85, O 2.87, O 3.16, O 3.17", "guest's_Bader_charge_e": 0.6, "cell's_moment_μB": 1.0, "guest's_Hirshfeld_moment_μB": 0.25, "film's_strain_energy_eV": 0.22, "atoms_within_3.6_Å_of_the_guest_xyz": "O 1.60 -0.95 -2.16; O 1.44 2.41 0.58; H -1.87 -0.03 2.48; O 2.79 1.04 -1.08; O 1.05 -1.37 2.66; H -1.33 -1.73 -2.75; O -1.10 -2.64 2.07; H -0.68 -3.02 -1.73"}, "highest_top": {"distance_from_the_lowest_site_Å": 3.0, "film's_bonds_changed_since_then": "none", "neighbours_Å": "O 2.83, H 2.92, O 3.11", "guest's_Bader_charge_e": 0.47, "cell's_moment_μB": 1.0, "guest's_Hirshfeld_moment_μB": 0.38, "film's_strain_energy_eV": 0.19, "atoms_within_3.6_Å_of_the_guest_xyz": "O 1.05 0.04 -2.62; H -0.26 -2.72 1.02; O 1.65 -2.17 -1.51; H -0.14 2.75 -1.65; H -0.07 3.18 0.64; H -1.46 1.79 -2.37; C -0.55 2.37 -2.59"}, "hops": [{"top_eV": 0.04, "top_is": "a site with next to no barrier beside it", "neighbours_at_the_top_Å": "O 2.85, O 2.85, H 2.93", "next_site_eV": 0.0, "neighbours_there_Å": "O 2.84, O 2.88, O 3.11, O 3.17", "guest_moves_Å": 0.0, "film's_largest_move_Å": 1.8, "lesser_sites_passed": 2}, {"top_eV": 0.3, "neighbours_at_the_top_Å": "O 2.83, H 2.92, O 3.11", "next_site_eV": 0.14, "neighbours_there_Å": "O 2.91, O 2.96", "guest_moves_Å": 5.5, "film's_largest_move_Å": 1.5}, {"top_eV": 0.22, "neighbours_at_the_top_Å": "O 2.88", "next_site_eV": 0.19, "neighbours_there_Å": "O 2.82", "guest_moves_Å": 4.0, "film's_largest_move_Å": 0.6}, {"top_eV": 0.27, "neighbours_at_the_top_Å": "O 2.78", "next_site_eV": 0.14, "neighbours_there_Å": "O 2.78, O 2.85, O 3.12", "guest_moves_Å": 5.0, "film's_largest_move_Å": 0.7, "lesser_sites_passed": 1}], "film's_bonds_changed_at_the_end": "none", "lasting_change_in_the_film_eV": -0.04}}, "cell 2": {"search": "121 pulls and 6 bands met 33 sites and 3 converged saddles, in 4,206 force calls, of which the last 3,623 gained little or nothing.", "barrier_eV": {"r²SCAN": 0.35, "r²SCAN+rVV10": 0.29, "PBEsol": 0.28, "HSE06": 0.44, "DD-PBE0": 0.52}, "r²SCAN": {"lowest_site": {"film's_bonds_changed": "none", "neighbours_Å": "O 2.83, O 3.02, O 3.19", "guest's_Bader_charge_e": 0.36, "cell's_moment_μB": 1.0, "guest's_Hirshfeld_moment_μB": 0.49, "film's_strain_energy_eV": 0.09, "atoms_within_3.6_Å_of_the_guest_xyz": "O -0.99 1.09 -2.42; O 0.82 -0.67 -2.83; O 0.74 -2.78 -1.37; H -2.32 -2.21 -1.30"}, "highest_top": {"distance_from_the_lowest_site_Å": 7.7, "film's_bonds_changed_since_then": "none", "neighbours_Å": "H 2.80, H 2.83, O 2.95, O 2.96, O 3.02", "guest's_Bader_charge_e": 0.58, "cell's_moment_μB": 1.0, "guest's_Hirshfeld_moment_μB": 0.29, "film's_strain_energy_eV": 0.18, "atoms_within_3.6_Å_of_the_guest_xyz": "H 0.93 -2.60 -0.47; H 2.26 -1.47 -0.84; O -0.88 2.60 1.09; O 1.65 2.07 1.34; O -2.39 0.61 1.75; H -2.87 -0.91 -0.92; C 2.02 -2.49 -0.53; Si 0.61 3.23 0.90; Si -1.71 1.96 2.33"}, "hops": [{"top_eV": 0.35, "neighbours_at_the_top_Å": "H 2.80, H 2.83, O 2.95, O 2.96, O 3.02", "next_site_eV": 0.19, "neighbours_there_Å": "O 2.92, O 3.06", "guest_moves_Å": 10.0, "film's_largest_move_Å": 0.3, "lesser_sites_passed": 3}], "film's_bonds_changed_at_the_end": "none", "lasting_change_in_the_film_eV": 0.0}}, "cell 3": {"search": "97 pulls and 3 bands met 32 sites and 10 converged saddles, in 4,190 force calls, of which the last 3,601 gained little or nothing.", "barrier_eV": {"r²SCAN": 0.33, "r²SCAN+rVV10": 0.37, "PBEsol": 0.31, "HSE06": 0.28, "DD-PBE0": 0.29}, "r²SCAN": {"lowest_site": {"film's_bonds_changed": "none", "neighbours_Å": "O 2.80, O 3.05, O 3.29", "guest's_Bader_charge_e": 0.29, "cell's_moment_μB": 1.0, "guest's_Hirshfeld_moment_μB": 0.59, "film's_strain_energy_eV": 0.06, "atoms_within_3.6_Å_of_the_guest_xyz": "O -1.43 -2.31 -0.66; O -1.83 -0.47 -2.40; O -0.57 -2.74 1.72"}, "highest_top": {"distance_from_the_lowest_site_Å": 7.7, "film's_bonds_changed_since_then": "none", "neighbours_Å": "none (the nearest is H at 3.18)", "guest's_Bader_charge_e": 0.3, "cell's_moment_μB": 1.0, "guest's_Hirshfeld_moment_μB": 0.6, "film's_strain_energy_eV": 0.02, "atoms_within_3.6_Å_of_the_guest_xyz": "H -0.57 2.85 -1.30; H 0.78 2.23 -2.30; H 0.40 -2.31 2.62"}, "hops": [{"top_eV": 0.23, "neighbours_at_the_top_Å": "none (the nearest is H at 3.17)", "next_site_eV": 0.12, "neighbours_there_Å": "O 2.88, O 3.14", "guest_moves_Å": 5.3, "film's_largest_move_Å": 0.2, "lesser_sites_passed": 1}, {"top_eV": 0.33, "neighbours_at_the_top_Å": "none (the nearest is H at 3.18)", "next_site_eV": 0.0, "neighbours_there_Å": "O 2.80, O 3.05, O 3.29", "guest_moves_Å": 9.4, "film's_largest_move_Å": 0.2}], "film's_bonds_changed_at_the_end": "none", "lasting_change_in_the_film_eV": 0.0}}}, "doubts": ["Some of these results are doubtful; see the notes after them."], "notes_on_the_results": {"doubts": ["At the lowest site in cell 1, in r²SCAN, r²SCAN+rVV10, PBEsol, HSE06 and DD-PBE0, an electron lies in the film, away from the guest.", "At the highest top in cell 1, in r²SCAN, r²SCAN+rVV10 and PBEsol, an electron lies in the film, away from the guest."]}, "run_times": ["further relaxations at one charge, in r²SCAN at the searches' cutoff, in our DFT code, 3 runs (145 atoms): 90 to 114 s each on one H200.", "a stretch of the search for hops, in r²SCAN at the searches' cutoff, in our DFT code, 3 runs (145 atoms): 868 to 1,061 s each on one H200.", "single points in r²SCAN, with the search for lower states, in our DFT code, 8 runs (144 to 145 atoms): 140 to 545 s each on 8 vCPUs (AMD EPYC, Intel Xeon).", "single points in r²SCAN, then r²SCAN+rVV10, then PBEsol, with the search for lower states, in our DFT code, 8 runs (145 atoms): 236 to 391 s each on 8 vCPUs (AMD EPYC, Intel Xeon).", "single points in HSE06, then DD-PBE0, with the search for lower states, in our DFT code, 8 runs (145 atoms): 28 to 38 s each on one H200.", "relaxations of the film with the guest taken out, in r²SCAN at the searches' cutoff, in our DFT code, 3 runs (144 atoms): 90 to 152 s each on 4 vCPUs (AMD EPYC)."]}